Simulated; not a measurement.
{"formula": "Al2Si2O5(OH)4", "space_group": "Cc", "property": "orbital make-up of the electronic states", "method": {"name": "r²SCAN+rVV10, with Löwdin's projections of the states", "program": "our DFT code", "known_error": "In our tests on 61 crystals, our DFT code and VASP agreed within 0.05 eV on a centre and 1 point on a share nine times in ten, but another choice of orbitals often changes a share by 10 to 60% of itself, and typically moves a centre by 0.1 eV, or by 0.3 for an early metal's d and 0.7 for a metal's p."}, "notes": ["Our DFT code projects the states on free atoms' orbitals, made orthogonal by Löwdin's method, and our own script averages over energy, so counts and shares are approximate.", "A shell's centre is the mean energy of the middle 80% of its filled states, over all its element's atoms, and its marks are the means around their 10% and 90% points. Its count includes its share of the bonds, so a formally empty shell has one too.", "What a shell has below the lowest energy that is counted, as in the 2s bands of N, O and F, is left out, so its count can be short.", "Energies are from the valence-band top, and states are counted down to −12 eV. A shell may have gaps between its marks, so its centre is a mean and needn't be a level. Weight in a distant band can pull a mark far out, and the centre too.", "The shares of the highest filled and the lowest empty state are means over any states that are degenerate with them. Those within 0.3 eV can differ, since a flatter band nearby can outweigh that state.", "The remaining notes are on the crystal's structure and ground state.", "The gap in r²SCAN+rVV10 is typically 20 to 30% too narrow, by our tests."], "caution": "Some of these results are doubtful; see the notes after them.", "structure": {"cell": {"a": 5.14, "b": 8.928, "c": 14.252, "beta": 96.56}, "sites": [["Al", "4a", 0, 0.0846, 0], ["Al", "4a", 0.0053, 0.2503, 0.499], ["H", "4a", 0.1226, 0.2459, 0.8694], ["H", "4a", 0.1421, 0.0803, 0.3716], ["H", "4a", 0.1085, 0.4427, 0.3748], ["H", "4a", 0.4311, 0.1784, 0.574], ["Si", "4a", 0.4069, 0.1009, 0.1923], ["Si", "4a", 0.4194, 0.4296, 0.1932], ["O", "4a", 0.099, 0.0817, 0.4356], ["O", "4a", 0.1523, 0.4939, 0.2282], ["O", "4a", 0.1602, 0.0327, 0.2406], ["O", "4a", 0.173, 0.3913, 0.4317], ["O", "4a", 0.1742, 0.2262, 0.9353], ["O", "4a", 0.3374, 0.2719, 0.5755], ["O", "4a", 0.3422, 0.1108, 0.0799], ["O", "4a", 0.4114, 0.4209, 0.0805], ["O", "4a", 0.4651, 0.2642, 0.2402]], "relaxed_in": "r²SCAN+rVV10", "starting_structure": "a measured one from the Crystallography Open Database"}, "values": {"filled_shells": {"Al 3p": {"electrons_per_atom": 0.7, "centre_eV": -3.7, "lower_mark_eV": -6.5, "upper_mark_eV": -1.6}, "H 1s": {"electrons_per_atom": 0.3, "centre_eV": -5.57, "lower_mark_eV": -6.9, "upper_mark_eV": -3.3}, "Si 3p": {"electrons_per_atom": 0.9, "centre_eV": -5.08, "lower_mark_eV": -7.3, "upper_mark_eV": -2.6}, "O 2p": {"electrons_per_atom": 5.1, "centre_eV": -2.94, "lower_mark_eV": -6.6, "upper_mark_eV": -0.5}}, "shares_within_0.3_eV_of_the_valence_band_top_percent": {"O 2p": 98, "the rest": 1}, "shares_within_0.3_eV_of_the_conduction_band_bottom_percent": {"H 1s": 26, "O 2p": 4, "Al 3p": 3, "Si 3p": 2, "the rest": 65}, "shares_of_the_highest_filled_state_percent": {"O 2p": 98, "the rest": 1}, "shares_of_the_lowest_empty_state_percent": {"H 1s": 28, "O 2p": 2, "Si 3p": 1, "the rest": 69}}, "ground_state": {"method": "r²SCAN+rVV10", "program": "our DFT code", "energy_above_hull_meV_per_atom": 10, "magnetic_order": "none"}, "notes_on_the_results": {"notes": ["The rest of the states lies in shells that aren't named, such as most elements' outer s, or in no orbital, as between the atoms. At the conduction-band bottom it is so large that the named shells are a poor description."]}, "run_times": {"this_property": ["Our DFT code, r²SCAN+rVV10 single point with density of states (34 atoms, 108 k-points, 676-point k-mesh for the density of states): 92 s on 16 vCPUs (AMD EPYC)."]}}